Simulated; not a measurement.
{"formula": "La6RuBr10", "space_group": "P-1", "property": "electric field gradients and quadrupole couplings", "method": {"name": "r²SCAN+rVV10", "program": "dft", "known_error": "In our tests on 74 crystals, 83 quadrupole couplings of various elements lay typically 10% from the measured ones, and within 25% four times in five, though small ones can be far off."}, "notes": ["The gradients are for atoms at rest. Vzz is the tensor's principal value of largest size. A coupling is the size of eQVzz/h, for the isotope's tabulated quadrupole moment Q (Stone, IAEA, INDC(NDS)-0833, 2021). A site's number counts its element's sites in the structure's order."], "caution": "Some of these results are doubtful; see the notes after them.", "structure": {"cell": {"a": 7.866, "b": 9.136, "c": 9.917, "alpha": 118.95, "beta": 106.77, "gamma": 98.75}, "sites": [["La", "2i", 0.0009, 0.8427, 0.6513], ["La", "2i", 0.1166, 0.7672, 0.0383], ["La", "2i", 0.3989, 0.2534, 0.1766], ["Ru", "1a", 0, 0, 0], ["Br", "2i", 0.1306, 0.8767, 0.3849], ["Br", "2i", 0.1556, 0.5747, 0.7032], ["Br", "2i", 0.2694, 0.4648, 0.0431], ["Br", "2i", 0.4312, 0.3146, 0.5129], ["Br", "2i", 0.4473, 0.0483, 0.8307]], "relaxed_in": "r²SCAN+rVV10", "starting_structure": "a guess, made by putting other elements into another crystal's structure, and relaxing or resizing it with learned potentials"}, "values": {"sites": {"La1": {"Vzz_1e21_V_per_m2": 7.55, "asymmetry": 0.99, "isotope": "139La", "quadrupole_coupling_size_MHz": 37.6, "highest_NQR_line_MHz": 7.21}, "La2": {"Vzz_1e21_V_per_m2": -6.19, "asymmetry": 0.35, "isotope": "139La", "quadrupole_coupling_size_MHz": 30.8, "highest_NQR_line_MHz": 6.52}, "La3": {"Vzz_1e21_V_per_m2": 8.02, "asymmetry": 0.86, "isotope": "139La", "quadrupole_coupling_size_MHz": 39.9, "highest_NQR_line_MHz": 7.88}, "Ru": {"Vzz_1e21_V_per_m2": 33.9, "asymmetry": 0.07, "isotope": "101Ru", "quadrupole_coupling_size_MHz": 377, "highest_NQR_line_MHz": 113}, "Br1": {"Vzz_1e21_V_per_m2": -10.4, "asymmetry": 0.84, "Vzz_axis": "at 77° to its shortest bond (to La)", "isotope": "79Br", "quadrupole_coupling_size_MHz": 77.5, "highest_NQR_line_MHz": 43.0}, "Br2": {"Vzz_1e21_V_per_m2": -3.82, "asymmetry": 0.23, "Vzz_axis": "at 60° to its shortest bond (to La)", "isotope": "79Br", "quadrupole_coupling_size_MHz": 28.5, "highest_NQR_line_MHz": 14.4}, "Br3": {"Vzz_1e21_V_per_m2": -10.2, "asymmetry": 0.5, "Vzz_axis": "at 79° to its shortest bond (to La)", "isotope": "79Br", "quadrupole_coupling_size_MHz": 76.4, "highest_NQR_line_MHz": 39.7}, "Br4": {"Vzz_1e21_V_per_m2": -6.97, "asymmetry": 0.34, "Vzz_axis": "at 62° to its shortest bond (to La)", "isotope": "79Br", "quadrupole_coupling_size_MHz": 52.1, "highest_NQR_line_MHz": 26.5}, "Br5": {"Vzz_1e21_V_per_m2": -6.89, "asymmetry": 0.68, "Vzz_axis": "at 84° to its shortest bond (to La)", "isotope": "79Br", "quadrupole_coupling_size_MHz": 51.4, "highest_NQR_line_MHz": 27.6}}}, "ground_state": {"method": "r²SCAN+rVV10", "program": "dft", "energy_above_hull_meV_per_atom": 5, "magnetic_order": "none"}, "notes_on_the_results": {"notes": ["By Löwdin's projections, Br1's p orbital along the axis of Vzz holds 1.87 electrons, and the two across it 1.77 each on average; Br3's p orbital along the axis of Vzz holds 1.86 electrons, and the two across it 1.76 each on average; Br4's p orbital along the axis of Vzz holds 1.85 electrons, and the two across it 1.77 each on average. These counts move charge from anions to cations, so they compare only between sites with like neighbours, and to about 0.03 electron. In our tests an imbalance of under 0.2 electron followed the gradient poorly.", "Where the asymmetry is near 1, Vzz's sign and axis say little.", "The remaining notes are on the crystal's structure and ground state.", "The crystal's relaxation moved far from the starting structure.", "In r²SCAN+rVV10, a gap as narrow as this crystal's is often half the real one, or less."]}, "run_times": {"this_property": ["r²SCAN+rVV10 single point with electric field gradients (17 atoms, 80 k-points): 34 s on 16 vCPUs (Intel Xeon).", "r²SCAN+rVV10 single point (17 atoms, 80 k-points): 42 s on 16 vCPUs (Intel Xeon).", "Together these used 20 vCPU-minutes."]}}